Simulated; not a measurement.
{"formula": "CaLu2O4", "space_group": "Pnma", "property": "point defect", "of": {"defect": "O vacancy", "site": ["O", "4c", 0.491, 0.25, 0.2858]}, "method": {"name": "r²SCAN supercell at one k-point, searched from several starting structures in PBEsol, corrected for its size, and set against HSE06's band edges", "program": "VASP 6.6.1, with our DFT code for the band edges and the permittivity, and pydefect 0.10.1 for the correction", "known_error": "Seven anion vacancies' levels were 0.6 eV from measured ones on average; formation energies were 0.5 eV off for Schottky and Frenkel pairs, nearly all in halides, and a like calculation of neutral oxygen vacancies was 0.8 eV off."}, "notes": ["The remaining notes are on the crystal's structure and ground state.", "The gap in r²SCAN is typically 20 to 30% too narrow, by our tests."], "caution": "Some of these results are doubtful; see the notes after them.", "structure": {"cell": {"a": 9.692, "b": 3.285, "c": 11.549}, "sites": [["Ca", "4c", 0.2454, 0.25, 0.1489], ["Lu", "4c", 0.0769, 0.25, 0.8895], ["Lu", "4c", 0.0786, 0.25, 0.3876], ["O", "4c", 0.0781, 0.25, 0.5801], ["O", "4c", 0.2866, 0.25, 0.8185], ["O", "4c", 0.3685, 0.25, 0.5214], ["O", "4c", 0.491, 0.25, 0.2858]], "relaxed_in": "r²SCAN", "starting_structure": "a measured one from the Crystallography Open Database"}, "values": {"host_band_gap_eV": 5.35, "stable_charges": [2, 1, 0], "further_charges_may_be_stable": true, "transition_levels": [{"charges": "+2/+1", "above_valence_band_eV": 3.03, "below_conduction_band_eV": 2.31}, {"charges": "+1/0", "above_valence_band_eV": 4.0, "below_conduction_band_eV": 1.34}], "formation_energy_with_fermi_level_at_valence_band_top_eV": {"+2": -6.44, "+1": -3.41, "0": 0.59}, "formation_energy_with_fermi_level_in_mid_gap_eV": -1.1, "growth_for_these_energies": {"favours_the_defect": "most", "chemical_potentials_from_elements_at_0_K_eV": {"O": -6.43}, "in_equilibrium_with": ["the phases into which the crystal would decompose, in its place", "elemental Lu", "solid Lu₂O₃ from the Materials Project"]}, "opposite_growth": {"chemical_potentials_from_elements_at_0_K_eV": {"O": -1.1}, "in_equilibrium_with": ["the phases into which the crystal would decompose, in its place", "O₂ gas at 1000 K and 1 bar"], "adds_to_formation_energy_eV": 5.33}, "unpaired_electrons": {"+2": 0, "+1": 1, "0": 0}, "capture_of_a_carrier": {"charge_before": 1, "captures": "hole", "zero_phonon_line_eV": 3.03, "relaxation_energy_eV": 1.11, "mean_phonon_energy_meV": 46, "huang_rhys_factor": 24.2, "classical_barrier_to_nonradiative_capture_eV": 0.83, "emission_peak_if_radiative_eV": 1.92, "emission_width_at_300_K_eV": 0.63}}, "ground_state": {"method": "r²SCAN", "program": "our DFT code", "energy_above_hull_meV_per_atom": 32, "magnetic_order": "none"}, "notes_on_the_results": {"notes": ["Charges from +2 to 0 were calculated, in a supercell of 84 atoms whose images lie 9.7 Å apart. There, at one mean-value k-point, away from Γ, VASP relaxed eight defect structures with PBEsol, and then, with r²SCAN, the best at each charge that the defect held. A relaxation stops, often at its first step in the second functional, once it is predicted to gain under 4 meV more in the first or 8 meV in the second, and that gain is counted. One that runs out of steps may have up to 50 meV left. The size correction (after Kumagai and Oba) uses a static permittivity of 18 to 48 by axis. Of three sites it is on the one that is lowest at a charge of +2, by 0.04 and 0.91 eV in PBEsol. Its other charges were started only there, and on another site its levels may differ. Of the four sites that O has, only three were calculated.", "Aligned by the mean electrostatic potential, HSE06's valence-band top lies 0.94 eV below r²SCAN's, and its conduction-band bottom 0.35 eV above r²SCAN's, whose gap is 4.05 eV with the supercell's settings. Unless it is said below, a deep level stays put while those edges move, so its depth changes by that edge's shift.", "At a charge of +2, its 3 nearest Lu (at first 2.14 to 2.17 Å away) move by 0.1 to 0.4 Å outwards, and its nearest Ca (at first 2.58 Å away) moves about 0.25 Å outwards. At a charge of +1, with one unpaired electron and 56% of the atoms' spin on three Lu, its 3 nearest Lu (at first 2.14 to 2.17 Å away) move about 0.05 Å outwards, and its nearest Ca (at first 2.58 Å away) moves about 0.15 Å outwards. At a charge of 0, its 3 nearest Lu (at first 2.14 to 2.17 Å away) move about 0.05 Å inwards, and its nearest Ca (at first 2.58 Å away) moves about 0.1 Å outwards.", "These energies put the crystal 32 meV per atom above its competing phases of other formulas, so it is taken as level with them, which narrows the chemical potentials' range or fixes them.", "At a charge of +1 the defect can capture a hole from the valence-band top, which frees 3.03 eV. The atoms then move, by 4.3 amu^½ Å in mass-weighted distance, and give 1.11 eV to phonons, so the emission peaks at 1.92 eV. Of that relaxation, 0.40 eV is the correction for the cell's size, mostly for the ions' polarisation beyond it. The motion and its forces are only those within the cell. By the forces that set off that motion, the phonons' mean energy is 46 meV, and so the Huang–Rhys factor is 24. That makes the band 0.53 eV wide at half its height in the cold, and 0.63 eV at 300 K. The two states' parabolas cross 0.83 eV up, which is the classical barrier to capture without light. Any error in HSE06's gap passes into these energies. Stiff modes rule the phonons' mean energy, so the Huang–Rhys factor is a lower bound. In our tests in GaN, this method's emission peaks were 0.15 to 0.9 eV too low.", "No run was made at a negative charge, since the search stops where PBEsol shows no level of the defect's own for more electrons, so such a state isn't ruled out.", "O₂ is taken as no richer than at 1000 K and 1 bar, and all else is at 0 K. With the Fermi level less than 3.41 eV above the valence-band top its energy is below zero, so it would form until it had pushed the Fermi level back.", "HSE06 often makes so wide a gap too narrow, by a few tenths of an eV or, in the widest, by over 2 eV, so levels may lie further from one edge or both than is given, and one just inside the true gap may be missed. The edges' error also passes into the formation energies of charged states, and of those with a shallow or localised carrier."]}, "run_times": {"this_property": ["Our DFT code, r²SCAN single point (28 atoms, 24 k-points): 21 s on 4 vCPUs (Intel Xeon 6975P-C).", "Our DFT code, HSE06 single point (28 atoms, 12 k-points): 70 s on 16 vCPUs (Intel Xeon).", "Our DFT code, r²SCAN single point with band energies (28 atoms, 81 k-points, bands at 4 k-points): 30 s on 4 vCPUs (Intel Xeon 6975P-C).", "Our DFT code, r²SCAN DFPT Γ-point phonons, permittivity and Born charges with their ground state (28 atoms, 24 k-points, further k-points of its own for the field's response): 1.8 min on 16 vCPUs (AMD EPYC).", "pydefect, finite-size charge corrections, 10 runs: 2 to 4 s each on 4 vCPUs, summing to 23 s.", "Its runs, timed or not, include those on the perfect crystal, and any on an element, but not those behind its hull of competing phases."]}}